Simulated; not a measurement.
{"formula": "Hf4Pd", "space_group": "I4/mmm", "property": "electric field gradients and quadrupole couplings", "method": {"name": "r²SCAN", "program": "dft", "known_error": "In our tests on 74 crystals, 83 quadrupole couplings of various elements lay typically 10% from the measured ones, and within 25% four times in five, though small ones can be far off."}, "notes": ["Spin–orbit coupling is left out, which can move the gradients at and beside Hf. In our tests it moved some heavy elements' by next to nothing, and Bi's in Bi₂Se₃ by over half."], "caution": "Some of these results are doubtful; see the notes after them.", "structure": {"cell": {"a": 3.21, "c": 20.06}, "sites": [["Hf", "4e", 0, 0, 0.1925], ["Hf", "4e", 0, 0, 0.4118], ["Pd", "2a", 0, 0, 0]], "relaxed_in": "r²SCAN", "starting_structure": "a guess, made by putting other elements into another crystal's structure, and relaxing or resizing it with learned potentials"}, "values": {"sites": null}, "ground_state": {"method": "r²SCAN", "program": "dft", "energy_above_hull_meV_per_atom": 43, "magnetic_order": "none"}, "notes_on_the_results": {"notes": ["The gradients are for atoms at rest. Vzz is the tensor's principal value of largest size, in 10²¹ V/m², and η its asymmetry. C_Q is the size of eQVzz/h, for ¹⁷⁷Hf, which has spin 7/2 and Q = +3370 mb (Stone, IAEA, INDC(NDS)-0833, 2021). A site's number counts its element's sites in the structure's order. None is given as a value, since a gradient at Hf didn't settle.", "The gradient at Hf1 didn't settle, since its Vzz of about +0.12 changes by 0.06 on a coarser mesh of k-points.", "At Hf2, Vzz = +2.39 along c and η = 0, so ¹⁷⁷Hf has C_Q = 195 MHz and its highest NQR line at 41.7 MHz.", "Vzz at other sites: Pd −5.90.", "At another element's site that isn't called unsure, a coarser mesh of k-points may change the gradient by up to a quarter, or by 0.04 × 10²¹ V/m² where it is small."]}, "run_times": {"this_property": ["r²SCAN single point with electric field gradients, 2 runs (5 atoms): 47 s (2,048 k-points) and 63 s (3,888 k-points) on 4 vCPUs (AMD EPYC)."]}}